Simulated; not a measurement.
{"formula": "Tl(IO3)3", "space_group": "R-3", "property": "band gap under pressure", "method": {"name": "r²SCAN+rVV10, from cells of slightly less and more volume with the shape and atoms relaxed, at 0 K", "program": "dft", "known_error": "In our tests of r²SCAN on nine mostly stiff crystals without moments, the gap's dE/d ln V was on average 1.0 eV from the measured one and its dE/dP 7 meV per GPa, though a soft crystal's error per GPa can be many times that."}, "notes": ["Its molecules, chains or layers are only weakly bound to one another, so the modulus, and any slope per GPa, is rough.", "The slopes leave out spin–orbit coupling, which can change them.", "The remaining notes are on the crystal's structure and ground state.", "The gap in r²SCAN+rVV10 is typically 20 to 30% too narrow, by our tests."], "values": {"gap_slope_with_pressure_meV_per_GPa": 32.8, "gap_slope_with_log_volume_eV": -1.25, "least_direct_gap_slope_with_log_volume_eV": -1.38, "hydrostatic_bulk_modulus_GPa": 38.1}, "structure": {"cell": {"a": 9.829, "c": 14.155}, "sites": [["Tl", "6c", 0, 0, 0.1751], ["I", "18f", 0.0033, 0.2958, 0.5837], ["O", "18f", 0.0379, 0.1914, 0.2779], ["O", "18f", 0.0357, 0.7546, 0.5407], ["O", "18f", 0.0522, 0.2101, 0.9113]], "relaxed_in": "r²SCAN+rVV10", "starting_structure": "a calculated one from the Materials Project"}, "ground_state": {"method": "r²SCAN+rVV10", "program": "dft", "energy_above_hull_meV_per_atom": 0, "band_gap_eV": 2.67, "band_gap_with_spin_orbit_eV": 2.66, "magnetic_order": "none"}, "notes_on_the_results": {"notes": ["With 2% less and more volume (steps of 0.02 in ln V), and the shape and atoms relaxed, the pressure changes by +0.82 and −0.70 GPa, which is a bulk modulus of 38.1 GPa. Each 1% of volume changes a by 0.22% and c by 0.56%.", "The r²SCAN+rVV10 gap changes by +26 meV when squeezed and by −24 meV when stretched, so dE/d ln V is −1.25 eV and dE/dP is 32.8 meV per GPa.", "The least direct gap changes by +28 meV when squeezed and by −27 meV when stretched, so its dE/d ln V is −1.38 eV and its dE/dP is 36.2 meV per GPa."]}, "run_times": {"this_property": ["r²SCAN+rVV10 relaxation in a fixed cell, 5 runs (26 atoms, 108 k-points): from 10 s (1 step) to 32 s (8 steps) on 16 vCPUs (AMD EPYC), summing to 1.9 min.", "r²SCAN+rVV10 single point with band energies, 3 runs (26 atoms): from 10 s to 13 s (both of those: 3×3×3 k-mesh, bands at 33 k-points) on 16 vCPUs (AMD EPYC), summing to 34 s.", "Together these used 39 vCPU-minutes."]}}